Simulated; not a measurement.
{"formula": "AuZnGa", "space_group": "F-43m", "property": "optical response and colour of a metal", "method": {"name": "r²SCAN", "program": "dft", "known_error": "In our tests on 21 metals, its reflectance near 633 nm missed the measured one by 4 percentage points in the median, but by 19 to 28 in copper, TiN and AuAl₂, and in an earlier test by 38 in VN."}, "notes": ["The spectrum is that of independent particles, without local fields or spin–orbit coupling. The free electrons' damping isn't calculated, but taken as 0.1 eV. The transitions between bands are smeared by 0.1 eV, and their lifetimes, which would smooth peaks and dips, are left out.", "A reflectance is a flat surface's at normal incidence, and the colour is that of its mirror reflection in daylight. They and ε are means over polarisations. The film is free-standing and has that mean ε, and the sunlight is AM1.5G. The sphere is far smaller than the wavelength, and a value for a range is a mean over photon energy. The dip is the lowest clear local minimum from 390 to 750 nm, and its place is only rough.", "r²SCAN puts the filled d bands of Au too high, so any transitions from them begin too low, in a true metal by some tenths of an eV.", "The lowest plasmon is taken as the first energy at which ε₁ rises through zero with an ε₂ under 2, or under 5 if that zero is sharp. The strongest peak of energy loss can lie far higher. Over 8 eV ε₁ often grazes zero, so the plasmon can be many eV wide, and another zero could have counted. Its energy hasn't been tested against measurement."], "values": {"unscreened_plasma_energy_of_free_electrons_eV": 8.74, "lowest_plasmon_eV": 8.89, "interband_onset_eV": null, "reflectance_percent": {"450 nm": 50, "550 nm": 76, "633 nm": 84, "650 nm": 85}, "permittivity_at_633_nm": {"ε1": -19, "ε2": 8.1}, "dip_in_reflectance": {"wavelength_nm": 440, "reflectance_percent": 49}, "interband_ε2": {"0.5 eV": 41, "0.75 eV": 29, "1 eV": 26, "1.25 eV": 24, "1.5 eV": 16, "2 eV": 6.9, "3 eV": 14, "5 eV": 3.4}, "plasmonic_quality_−ε1/ε2_at_633_nm": 2.3, "colour_CIELAB": {"L*": 90, "a*": 0, "b*": 20, "C*": 20}, "sunlight_absorbed_by_an_opaque_piece_percent": 19, "daylight_through_a_10_nm_film_percent": 38, "absorption_of_a_small_sphere_in_water_um2_per_um3": {"400 to 700 nm": 20, "700 to 1350 nm": 1.7}, "mean_interband_ε2_from_800_to_2500_nm": 26}, "structure": {"cell": {"a": 6.039}, "sites": [["Au", "4a", 0, 0, 0], ["Zn", "4c", 0.25, 0.25, 0.25], ["Ga", "4d", 0.75, 0.75, 0.75]], "relaxed_in": "r²SCAN", "starting_structure": "a calculated one from the Open Quantum Materials Database"}, "ground_state": {"method": "r²SCAN", "program": "dft", "energy_above_hull_meV_per_atom": 0, "magnetic_order": "none"}, "notes_on_the_results": {"notes": ["The DFT code found the electrons' ground state again for the spectrum, with its own PAW datasets, at the structure that an earlier build had relaxed. The spectrum's ε₁ includes, at each photon energy, the part from the empty bands above those that are summed, and from the atoms' cores where their datasets allow that.", "With the transitions between bands, the lowest plasmon lies at 8.89 eV, where the mean ε₁ rises through zero and ε₂, with the free electrons' part, is 2.0.", "Up to 8 eV, the mean ε₂ of the transitions between bands has local peaks of 40 at 0.5 eV, 15 at 3.1 eV and 4.7 at 5.4 eV. It is already over 1 at 0.3 eV, the lowest energy that is looked at, so no onset is given. A clear window, in which it stays under 1 just above the plasmon, is looked for only where the plasmon lies under 5 eV.", "Between 0.5 and 5 eV, a small sphere of it in water absorbs with its most prominent peak at 4.56 eV, where its cross-section for each volume is 176 μm² per μm³ and ε is −3.3 + 2.8i. The sphere's plasmon needs ε₁ near −3.5 and a small ε₂."]}, "run_times": {"this_property": ["r²SCAN single point with independent-particle optics (3 atoms, 10×10×10 k-mesh, 18 empty bands, k·p interpolation between the k-points): 16 s on 16 vCPUs (Intel Xeon)."]}}